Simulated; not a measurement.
{"formula": "GeAsSe", "space_group": "C2/m", "property": "point defect", "of": {"defect": "Cl on Se's site"}, "method": {"name": "HSE06 supercell at one k-point, with the atoms held where r²SCAN+rVV10 left them after a search in PBEsol, and corrected for its size", "program": "VASP 6.6.1, with our DFT code for the band gap and the permittivities, our DFT code for the step to the valence-band top, and pydefect 0.10.1 for the correction", "known_error": "Twenty donors' levels were 0.13 eV from measured ones on average, but the eight deeper than 0.1 eV were 0.3 off and the worst 1.2. Any check of this hybrid's levels against measurement, here or in the notes, used r²SCAN's step from the supercell's highest filled level to the valence-band top. None was repeated with the hybrid's own step, which is used here. That step is calculated in our DFT code, and is taken to be the same in VASP."}, "notes": ["Charges from +1 to −1 were calculated, in a supercell of 48 atoms whose images lie 10.2 Å apart. There, at one mean-value k-point, away from Γ, VASP relaxed nine defect structures with PBEsol, and then, with r²SCAN+rVV10, the best at each charge that the defect held. A relaxation stops, often at its first step in the second functional, once it is predicted to gain under 4 meV more in the first or 8 meV in the second, and that gain is counted. One that runs out of steps may have up to 50 meV left. The size correction (after Kumagai and Oba) uses a static permittivity of 8.3 to 14.9 by axis.", "Only the nearest neighbours are listed, so longer bonds may be left out."], "caution": "The crystal's structure or ground state is in some doubt; see the notes after the results.", "values": {"host_band_gap_eV": 1.08, "stable_charges": [1, -1], "further_charges_may_be_stable": true, "transition_levels": [{"charges": "+1/-1", "above_valence_band_eV": 0.72, "below_conduction_band_eV": 0.37}]}, "structure": {"cell": {"a": 11.511, "b": 3.84, "c": 6.773, "beta": 93.78}, "sites": [["Ge", "4i", 0.0514, 0, 0.2916], ["As", "4i", 0.4003, 0, 0.9192], ["Se", "4i", 0.1454, 0, 0.6151]], "relaxed_in": "r²SCAN+rVV10", "starting_structure": "a calculated one from the Alexandria database"}, "ground_state": {"method": "r²SCAN+rVV10", "program": "our DFT code", "energy_above_hull_meV_per_atom": 59, "magnetic_order": "none"}, "notes_on_the_results": {"notes": ["VASP then ran HSE06 on three of the defect's structures and on the perfect cell, with the atoms held. Those are the states that were stable in r²SCAN or might become so, and the hybrid hasn't tested any other charge. The valence-band top is the perfect cell's highest level, moved by HSE06's own step from its k-point to the true top, and the gap of 1.1 eV is HSE06's by our DFT code. The step from the perfect cell's highest filled level to the valence-band top is 0.11 eV, by two HSE06 runs in our DFT code on r²SCAN+rVV10's structures: the perfect supercell at its one k-point, and the crystal's own cell on a k-mesh. Having only one k-point shifts that level, usually downwards through the exact exchange, and counting the step from it cancels that error.", "As the Fermi level rises through the gap, the defect's charge goes from +1 to −1. (+1/−1) lies 0.72 eV above the valence-band top and 0.37 eV below the conduction-band bottom. It takes more than one electron at once, but there the charge 0 lies 0.05 eV higher, so near that a negative U isn't shown.", "Counting from the valence-band top, the study from r²SCAN+rVV10's energies, in the same gap, has (+1/−1) at 0.62 eV.", "At a charge of +1, it has 2 Ge at 2.40 Å, where Se had 2 Ge at 2.38 Å. At a charge of −1, it has 1 Ge at 2.21 Å, where Se had 2 Ge at 2.38 Å (of which 1 Ge is now 3.87 Å away), and one Ge atom has moved 1.5 Å away from the defect's site.", "The remaining notes are on the crystal's structure and ground state.", "The crystal lies 59 meV per atom above another structure of this formula, a measured one (COD 1524563) in space group Pnna.", "At its size, the gap in r²SCAN+rVV10 is typically 20 to 40% too narrow, by our tests, and can be under half the real one."]}, "run_times": {"this_property": ["Our DFT code, r²SCAN single point, 2 runs (6 atoms): 5 s (60 k-points) and 12 s (288 k-points) on 4 vCPUs (AMD EPYC).", "Our DFT code, r²SCAN single point with band energies (6 atoms, 162 k-points, bands at 235 k-points): 8 s on 16 vCPUs (AMD EPYC).", "Our DFT code, r²SCAN single point with band energies, 3 runs (6 atoms): from 8 s (162 k-points, bands at 15 k-points) to 12 s (162 k-points, bands at 50 k-points) on 4 vCPUs (AMD EPYC), summing to 30 s.", "Our DFT code, HSE06 single point with band energies (6 atoms, 108 k-points, bands at 6 k-points): 99 s on 16 vCPUs (AMD EPYC).", "Our DFT code, r²SCAN DFPT Γ-point phonons, permittivity and Born charges with their ground state (6 atoms, 288 k-points, further k-points of its own for the field's response): 87 s on 16 vCPUs (AMD EPYC).", "pydefect, finite-size charge corrections, 10 runs: 2 to 3 s each on 4 vCPUs (AMD EPYC), summing to 27 s.", "Our DFT code, HSE06 single point of the perfect supercell for the step to the valence-band top (48 atoms, 1 k-point): 24 s on 16 vCPUs (Intel Xeon).", "Our DFT code, HSE06 single point with band edges for the step to the valence-band top (6 atoms, 140 k-points): 25 s on 16 vCPUs (Intel Xeon).", "Its runs, timed or not, include those on the perfect crystal, and the semilocal search for the defect's structures."]}}